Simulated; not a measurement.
{"subject": "A step of wet etching: the Si–O bond of Si(OH)₃–OSi(OSiH₃)₃, attacked in water by H₃PO₄, with 3 further water molecules", "context": "The cluster is a free molecule that stands for one site of SiO₂, with no lattice to hold it. The etchant is met in hot phosphoric acid. Clusters and etchants are crossed systematically, so this needn't be a workable etch, and one step's rate isn't a film's etch rate.", "cluster_smiles": "O[Si:1](O)(O)[O:2][Si](O[SiH3])(O[SiH3])O[SiH3]", "etchant_smiles": "[OH:3]P(O)(O)=O", "numbered_atoms": "1 is the centre, 2 leaves it, and 3 or an atom like it attacks. Protons on N, O, S and halogens are free to move, so the names are of the starting forms.", "total_charge": 0, "method": {"search": "A learned potential (OrbMol-v2), with a correction for the solvent that we fitted to DFT, searched at random for the complexes, intermediates and saddles, with protons passing directly or by way of the other molecules. It kept only paths on which the named etchant breaks the named bond, though a water may bind the centre too, and which leave the cluster's other bonds whole. So an attack by another of the molecules, on another bond or on a capping group may be faster. Most of that search ran on a quicker network that we taught to copy the potential, which then refined the lowest. All structures are closed shells, so no path by way of radicals, or of the solid's own electrons and holes, was searched.", "structures_and_vibrations": "B3LYP-D4 in PySCF, in a C-PCM continuum of water with SMD's radii (but at least 2 Å for metals), then converged the lowest candidates, followed each saddle downhill to both its ends by relaxations in short steps, and gave the vibrations, by differences of its forces. Its basis is def2-SVP on H to F, and def2-TZVP on heavier atoms without the main groups' f functions, with diffuse functions on N, chalcogens and halogens. Every structure, vibration and energy here is from DFT or beyond. ", "energies": "Final energies are single points by PySCF, in the def2-TZVPD basis with density fitting, in SMD's continuum of water at 25 °C, with SMD18's radii for Br and I and at least 2 Å for each metal. Elements past Kr have def2's scalar-relativistic core potentials, and there is no other relativity, no spin–orbit coupling and no counterpoise correction. The second continuum is C-PCM, with 1.2 times the van der Waals radii (1.32 Å for H, and at least 2.4 Å for metals) and no surface tensions. The values in a vacuum are on the same structures. There most ions with two or more negative charges don't bind their last electrons, which only the basis holds in. CCSD(T) is a composite estimate of its basis limit in a vacuum, with ωB97M-V's solvation energy added: Hartree–Fock in quadruple zeta, MP2's correlation extrapolated from triple and quadruple zeta (both by PySCF), and Psi4's DLPNO-CCSD(T) less its local MP2 in triple zeta, with its normal cut-offs, but for a tight one on pairs and looser ones on triples. The bases are jun-cc-pV(n+d)Z for H, B to F and Al to Cl, cc-pwCVnZ for the d block, and aug-cc-pwCVnZ less its highest diffuse shell for the heavier p block, with core potentials from Cu on. The d block's outer cores and the heavier p block's d shells are correlated, and other cores are frozen. On 14 small reactions of ours, the local approximation was 0.014 eV (0.6% of their mean size) from canonical CCSD(T) on average, and at most 0.04 eV (3%), and bound every complex a little too weakly.", "charges_and_bond_orders": "Charges, Wiberg's bond orders (both in intrinsic atomic orbitals) and frontier levels are ωB97M-V's in SMD. Atoms are numbered by their lines in that point's own structure, and angles are in degrees.", "free_energies": "A free energy adds to each method's energy the zero-point and thermal terms of a rigid rotor and harmonic oscillator, with Grimme's free-rotor entropy for soft modes, at 1 mol/L. Each state is the lowest arrangement that was found for it, with no symmetry number or entropy of conformers, so values are for one bond. Changes of conformer and of hydrogen bonds, the moves of protons away from an intermediate's centre or within the reactants' and products' complexes, and a metal's uptake of water are all taken to be fast.", "barriers_and_rates": "The barrier is the largest rise in free energy along the path, from the separate reactants, their complex, or any intermediate that is reached before that rise's top. B3LYP-D4, with estimated thermal terms, judges which minima off the path are so reached. But where such a minimum seemed deep enough to raise the barrier, and its way in lay within about 30 kJ/mol of that top, ωB97M-V at 25 °C settles it for all methods. Every method's barrier is along the path that is lowest by ωB97M-V, which needn't be its own lowest. Rates are Eyring's, with no tunnelling or recrossing. The continuum is that of pure water at 25 °C at every temperature, which is a rough stand-in for a hot or concentrated bath, and its own entropy is counted in the energy. Bringing molecules together costs a gas's entropy here, so a barrier from the separate reactants probably grows too fast with temperature, by roughly 15 kJ/mol in 100 K, and these rates give no reliable activation energy."}, "known_errors": "These calculations missed their check against measurements, in every method. On 31 measured rates of molecules in water, ωB97M-V's barriers are 13 kJ/mol (17%) off on average, which is over a hundredfold in rate. It orders 49 of 53 clearly different pairs of molecules' rates rightly, but its differences are about as far off as the measured ones are large. Against 19 etch rates of Si, Ge and their compounds, each taken as one site's barrier, it's 27 kJ/mol (30%) off, and orders only 16 of 21 clear pairs rightly, so it doesn't predict selectivities. Its 22 activation energies are 30 kJ/mol (51%) too low on average. No molecule tested an oxidation, fluoride's attack on Si, or any bond of Si or Ge but Si–O, and nothing tested HfO₂, ZrO₂, a low-k film or any III–V compound but AlN. For Si–O bonds, ωB97M-V's barriers are 13 kJ/mol (19%) too high on average for four methylsiloxanes with H₃O⁺ and OH⁻, but 30 (30%) too low against six etch rates of silica. In our own tests, three new searches in place of the one, with an earlier and less thorough way of following them up, moved 102 barriers by 4 kJ/mol (6%) on average, 13 of them by over 10, and by at most 26. Converging and vibrating the structures again in a triple-zeta basis on every atom moved 21 smaller cases' barriers by 1.2 kJ/mol (1.4%) on average, and by at most 4. The forces leave out the grid's response. Adding it, on a finer grid, moved 34 structures' free energies by 0.3 kJ/mol on average (0.4% of a typical barrier), and by at most 3.", "separate_reactants": {"about": "The zero of every level is the cluster alone at 1 mol/L, and the etchant together with its waters at 1 mol/L, each in the continuum.", "cluster": {"centre": "Si2", "centre's_charge": 1.96, "centre's_neighbours": [{"atoms": "Si2–O5", "group": "O(Si), which leaves", "length_ang": 1.629, "bond_order": 0.7, "charge": -1.02, "hydrogen_bonds_accepted": 0}, {"atoms": "Si2–O1", "group": "OH", "length_ang": 1.63, "bond_order": 0.77, "charge": -0.9, "hydrogen_bonds_accepted": 0, "angle_from_the_leaving_atom": 112}, {"atoms": "Si2–O3", "group": "OH", "length_ang": 1.629, "bond_order": 0.77, "charge": -0.9, "hydrogen_bonds_accepted": 0, "angle_from_the_leaving_atom": 112}, {"atoms": "Si2–O4", "group": "OH", "length_ang": 1.637, "bond_order": 0.74, "charge": -0.9, "hydrogen_bonds_accepted": 0, "angle_from_the_leaving_atom": 103}], "highest_filled_eV": -11.056, "lowest_empty_eV": 0.584}, "etchant_with_its_waters": {"molecules": "H₃PO₄ + 3 H₂O", "highest_filled_eV": -11.023, "imaginary_modes_counted_as_real_per_cm": ["14i"]}}, "mechanism": "associative: the centre takes a new group, and the bond breaks afterwards", "lowest_path_found": [{"point": "the reactants' complex", "molecules": "Si₅H₁₂O₇ + H₃PO₄ + 3 H₂O", "free_energy_at_25_C_kJ_per_mol": {"ωB97M-V": 17.4, "PBE0-D3(BJ)": 11.7, "r²SCAN-D4": 9.2, "LC-ωPBE-D3(BJ)": 16.9, "ωB97M-V in C-PCM": 13.0}, "energy_without_thermal_terms_by_ωB97M-V_kJ_per_mol": -62.4, "centre": "Si2", "centre's_charge": 1.95, "centre's_neighbours": [{"atoms": "Si2–O5", "group": "O(Si), which leaves", "length_ang": 1.622, "bond_order": 0.71, "charge": -1.01, "hydrogen_bonds_accepted": 0}, {"atoms": "Si2–O1", "group": "OH", "length_ang": 1.628, "bond_order": 0.77, "charge": -0.9, "hydrogen_bonds_accepted": 0, "angle_from_the_leaving_atom": 112}, {"atoms": "Si2–O3", "group": "OH", "length_ang": 1.637, "bond_order": 0.73, "charge": -0.9, "hydrogen_bonds_accepted": 1, "angle_from_the_leaving_atom": 106}, {"atoms": "Si2–O4", "group": "OH", "length_ang": 1.639, "bond_order": 0.74, "charge": -0.92, "hydrogen_bonds_accepted": 1, "angle_from_the_leaving_atom": 110}]}, {"point": "saddle 1", "what": "Between the two ends of its descents, Si2–O17 forms.", "unstable_mode_per_cm": "97i", "that_mode_mostly_changes": ["Si2–O17"], "free_energy_at_25_C_kJ_per_mol": {"ωB97M-V": 52.3, "PBE0-D3(BJ)": 52.4, "r²SCAN-D4": 48.6, "LC-ωPBE-D3(BJ)": 51.9, "ωB97M-V in C-PCM": 51.1}, "energy_without_thermal_terms_by_ωB97M-V_kJ_per_mol": -28.3, "centre": "Si2", "centre's_charge": 1.89, "centre's_neighbours": [{"atoms": "Si2–O5", "group": "O(Si), which leaves", "length_ang": 1.665, "bond_order": 0.64, "charge": -1.0, "hydrogen_bonds_accepted": 1}, {"atoms": "Si2–O1", "group": "OH", "length_ang": 1.649, "bond_order": 0.75, "charge": -0.91, "hydrogen_bonds_accepted": 0, "angle_from_the_leaving_atom": 115}, {"atoms": "Si2–O3", "group": "OH", "length_ang": 1.694, "bond_order": 0.65, "charge": -0.93, "hydrogen_bonds_accepted": 0, "angle_from_the_leaving_atom": 100}, {"atoms": "Si2–O4", "group": "OH", "length_ang": 1.668, "bond_order": 0.69, "charge": -0.86, "hydrogen_bonds_accepted": 1, "angle_from_the_leaving_atom": 117}, {"atoms": "Si2–O17", "group": "O(P)", "length_ang": 2.112, "bond_order": 0.29, "charge": -0.99, "hydrogen_bonds_accepted": 0, "angle_from_the_leaving_atom": 85}], "other_imaginary_modes_counted_as_real_per_cm": ["18i", "0i"]}, {"point": "intermediate 1", "what": "an adduct", "molecules": "Si₅H₁₅PO₁₁ + 3 H₂O", "free_energy_at_25_C_kJ_per_mol": {"ωB97M-V": 51.0, "PBE0-D3(BJ)": 49.8, "r²SCAN-D4": 46.1, "LC-ωPBE-D3(BJ)": 49.1, "ωB97M-V in C-PCM": 50.7}, "energy_without_thermal_terms_by_ωB97M-V_kJ_per_mol": -29.3, "centre": "Si2", "centre's_charge": 1.88, "centre's_neighbours": [{"atoms": "Si2–O5", "group": "O(Si), which leaves", "length_ang": 1.677, "bond_order": 0.62, "charge": -1.01, "hydrogen_bonds_accepted": 1}, {"atoms": "Si2–O1", "group": "OH", "length_ang": 1.659, "bond_order": 0.74, "charge": -0.91, "hydrogen_bonds_accepted": 0, "angle_from_the_leaving_atom": 115}, {"atoms": "Si2–O3", "group": "OH", "length_ang": 1.712, "bond_order": 0.63, "charge": -0.94, "hydrogen_bonds_accepted": 0, "angle_from_the_leaving_atom": 98}, {"atoms": "Si2–O4", "group": "OH", "length_ang": 1.678, "bond_order": 0.68, "charge": -0.87, "hydrogen_bonds_accepted": 1, "angle_from_the_leaving_atom": 118}, {"atoms": "Si2–O17", "group": "O(P)", "length_ang": 1.966, "bond_order": 0.37, "charge": -0.97, "hydrogen_bonds_accepted": 0, "angle_from_the_leaving_atom": 87}], "imaginary_modes_counted_as_real_per_cm": ["6i"]}, {"point": "saddle 2", "what": "Between the two ends of its descents, H33 moves from O20 to O5.", "unstable_mode_per_cm": "539i", "that_mode_mostly_changes": ["O20–H33", "O5–H33"], "free_energy_at_25_C_kJ_per_mol": {"ωB97M-V": 61.9, "PBE0-D3(BJ)": 61.2, "r²SCAN-D4": 55.6, "LC-ωPBE-D3(BJ)": 59.2, "ωB97M-V in C-PCM": 61.7}, "energy_without_thermal_terms_by_ωB97M-V_kJ_per_mol": -14.4, "centre": "Si2", "centre's_charge": 1.87, "centre's_neighbours": [{"atoms": "Si2–O5", "group": "OH(Si), which leaves", "length_ang": 1.849, "bond_order": 0.43, "charge": -0.91, "hydrogen_bonds_accepted": 0}, {"atoms": "Si2–O1", "group": "OH", "length_ang": 1.675, "bond_order": 0.69, "charge": -0.87, "hydrogen_bonds_accepted": 1, "angle_from_the_leaving_atom": 90}, {"atoms": "Si2–O3", "group": "OH", "length_ang": 1.671, "bond_order": 0.69, "charge": -0.87, "hydrogen_bonds_accepted": 1, "angle_from_the_leaving_atom": 89}, {"atoms": "Si2–O4", "group": "OH", "length_ang": 1.651, "bond_order": 0.71, "charge": -0.88, "hydrogen_bonds_accepted": 0, "angle_from_the_leaving_atom": 87}, {"atoms": "Si2–O13", "group": "O(P)", "length_ang": 1.793, "bond_order": 0.51, "charge": -0.99, "hydrogen_bonds_accepted": 0, "angle_from_the_leaving_atom": 179}], "other_changing_bonds": [{"atoms": "O5–H33", "length_ang": 1.198, "bond_order": 0.41}, {"atoms": "O20–H33", "length_ang": 1.216, "bond_order": 0.41}]}, {"point": "intermediate 2", "what": "an adduct", "molecules": "Si₅H₁₅PO₁₁ + 3 H₂O", "free_energy_at_25_C_kJ_per_mol": {"ωB97M-V": 59.7, "PBE0-D3(BJ)": 65.3, "r²SCAN-D4": 62.6, "LC-ωPBE-D3(BJ)": 60.4, "ωB97M-V in C-PCM": 62.4}, "energy_without_thermal_terms_by_ωB97M-V_kJ_per_mol": -21.2, "centre": "Si2", "centre's_charge": 1.88, "centre's_neighbours": [{"atoms": "Si2–O5", "group": "OH(Si), which leaves", "length_ang": 1.975, "bond_order": 0.33, "charge": -0.83, "hydrogen_bonds_accepted": 0}, {"atoms": "Si2–O1", "group": "OH", "length_ang": 1.654, "bond_order": 0.73, "charge": -0.91, "hydrogen_bonds_accepted": 0, "angle_from_the_leaving_atom": 85}, {"atoms": "Si2–O3", "group": "OH", "length_ang": 1.653, "bond_order": 0.72, "charge": -0.89, "hydrogen_bonds_accepted": 1, "angle_from_the_leaving_atom": 89}, {"atoms": "Si2–O4", "group": "OH", "length_ang": 1.647, "bond_order": 0.71, "charge": -0.88, "hydrogen_bonds_accepted": 0, "angle_from_the_leaving_atom": 83}, {"atoms": "Si2–O17", "group": "O(P)", "length_ang": 1.766, "bond_order": 0.53, "charge": -0.98, "hydrogen_bonds_accepted": 0, "angle_from_the_leaving_atom": 178}]}, {"point": "saddle 3", "what": "Between the two ends of its descents, Si2–O5 breaks.", "unstable_mode_per_cm": "76i", "that_mode_mostly_changes": ["Si2–O5"], "free_energy_at_25_C_kJ_per_mol": {"ωB97M-V": 64.2, "PBE0-D3(BJ)": 71.0, "r²SCAN-D4": 66.4, "LC-ωPBE-D3(BJ)": 69.0, "ωB97M-V in C-PCM": 62.4}, "energy_without_thermal_terms_by_ωB97M-V_kJ_per_mol": -12.3, "centre": "Si2", "centre's_charge": 1.91, "centre's_neighbours": [{"atoms": "Si2–O5", "group": "OH(Si), which leaves", "length_ang": 2.395, "bond_order": 0.15, "charge": -0.87, "hydrogen_bonds_accepted": 0}, {"atoms": "Si2–O1", "group": "OH", "length_ang": 1.637, "bond_order": 0.76, "charge": -0.91, "hydrogen_bonds_accepted": 0, "angle_from_the_leaving_atom": 79}, {"atoms": "Si2–O3", "group": "OH", "length_ang": 1.634, "bond_order": 0.75, "charge": -0.89, "hydrogen_bonds_accepted": 1, "angle_from_the_leaving_atom": 84}, {"atoms": "Si2–O4", "group": "OH", "length_ang": 1.629, "bond_order": 0.75, "charge": -0.89, "hydrogen_bonds_accepted": 0, "angle_from_the_leaving_atom": 77}, {"atoms": "Si2–O17", "group": "O(P)", "length_ang": 1.707, "bond_order": 0.6, "charge": -0.98, "hydrogen_bonds_accepted": 0, "angle_from_the_leaving_atom": 179}]}, {"point": "the products' complex", "molecules": "SiH₅PO₇ + Si₄H₁₀O₄ + 3 H₂O", "free_energy_at_25_C_kJ_per_mol": {"ωB97M-V": 34.8, "PBE0-D3(BJ)": 28.4, "r²SCAN-D4": 26.6, "LC-ωPBE-D3(BJ)": 32.9, "ωB97M-V in C-PCM": 32.7}, "energy_without_thermal_terms_by_ωB97M-V_kJ_per_mol": -42.4, "centre": "Si2", "centre's_charge": 1.95, "centre's_neighbours": [{"atoms": "Si2–O5", "group": "OH(Si), which leaves", "length_ang": 3.593, "bond_order": 0, "charge": -0.9, "hydrogen_bonds_accepted": 1}, {"atoms": "Si2–O1", "group": "OH", "length_ang": 1.625, "bond_order": 0.78, "charge": -0.9, "hydrogen_bonds_accepted": 0}, {"atoms": "Si2–O3", "group": "OH", "length_ang": 1.632, "bond_order": 0.76, "charge": -0.91, "hydrogen_bonds_accepted": 1}, {"atoms": "Si2–O4", "group": "OH", "length_ang": 1.614, "bond_order": 0.8, "charge": -0.92, "hydrogen_bonds_accepted": 0}, {"atoms": "Si2–O17", "group": "O(P)", "length_ang": 1.658, "bond_order": 0.64, "charge": -0.98, "hydrogen_bonds_accepted": 0}]}], "barrier": {"at_25_C_kJ_per_mol": {"ωB97M-V": 64.2, "PBE0-D3(BJ)": 71.0, "r²SCAN-D4": 66.4, "LC-ωPBE-D3(BJ)": 69.0, "ωB97M-V in C-PCM": 62.4}, "range_over_the_methods_kJ_per_mol": 8.6, "that_range_as_percent_of_ωB97M-V's_barrier": 13, "by_ωB97M-V_it_runs": "from the separate reactants to saddle 3", "its_parts_by_ωB97M-V_kJ_per_mol": {"energy_in_a_vacuum": -45.1, "the_continuum": 32.8, "zero_point_energy": 11.8, "thermal_enthalpy": -2.9, "minus_T_times_entropy": 67.6}, "the_same_rise_by_the_structures'_B3LYP-D4_kJ_per_mol": 60.4}, "rates": [{"celsius": 25, "barrier_by_ωB97M-V_kJ_per_mol": 64.2, "log10_of_the_rate_per_second_with_1_mol_per_L_of_etchant": {"ωB97M-V": 1.6, "PBE0-D3(BJ)": 0.4, "r²SCAN-D4": 1.2, "LC-ωPBE-D3(BJ)": 0.7, "ωB97M-V in C-PCM": 1.9}, "log10_of_the_dilute_rate_constant_from_the_separate_reactants_by_ωB97M-V_L_per_mol_s": 1.6}, {"celsius": 80, "barrier_by_ωB97M-V_kJ_per_mol": 76.5, "log10_of_the_rate_per_second_with_1_mol_per_L_of_etchant": {"ωB97M-V": 1.6, "PBE0-D3(BJ)": 0.6, "r²SCAN-D4": 1.2, "LC-ωPBE-D3(BJ)": 0.8, "ωB97M-V in C-PCM": 1.8}}, {"celsius": 160, "barrier_by_ωB97M-V_kJ_per_mol": 94.2, "log10_of_the_rate_per_second_with_1_mol_per_L_of_etchant": {"ωB97M-V": 1.6, "PBE0-D3(BJ)": 0.8, "r²SCAN-D4": 1.3, "LC-ωPBE-D3(BJ)": 1.0, "ωB97M-V in C-PCM": 1.6}}], "another_path": {"mechanism": "associative: the centre takes a new group, and the bond breaks afterwards", "points": ["the reactants' complex", "saddle 1", "intermediate 1", {"point": "saddle 4", "what": "Between the two ends of its descents, Si2–O5 breaks and H33 moves from O13 to O5.", "unstable_mode_per_cm": "547i", "that_mode_mostly_changes": ["O13–H33", "O5–H33"], "free_energy_at_25_C_kJ_per_mol": {"ωB97M-V": 75.0, "PBE0-D3(BJ)": 63.9, "r²SCAN-D4": 59.6, "LC-ωPBE-D3(BJ)": 67.6, "ωB97M-V in C-PCM": 69.5}, "energy_without_thermal_terms_by_ωB97M-V_kJ_per_mol": -0.9, "centre": "Si2", "centre's_charge": 1.88, "centre's_neighbours": [{"atoms": "Si2–O5", "group": "OH(Si), which leaves", "length_ang": 1.942, "bond_order": 0.38, "charge": -0.91, "hydrogen_bonds_accepted": 0}, {"atoms": "Si2–O1", "group": "OH", "length_ang": 1.716, "bond_order": 0.62, "charge": -0.89, "hydrogen_bonds_accepted": 1, "angle_from_the_leaving_atom": 178}, {"atoms": "Si2–O3", "group": "OH", "length_ang": 1.671, "bond_order": 0.7, "charge": -0.87, "hydrogen_bonds_accepted": 1, "angle_from_the_leaving_atom": 87}, {"atoms": "Si2–O4", "group": "OH", "length_ang": 1.662, "bond_order": 0.71, "charge": -0.87, "hydrogen_bonds_accepted": 0, "angle_from_the_leaving_atom": 84}, {"atoms": "Si2–O16", "group": "O(P)", "length_ang": 1.683, "bond_order": 0.63, "charge": -0.97, "hydrogen_bonds_accepted": 0, "angle_from_the_leaving_atom": 88}], "other_changing_bonds": [{"atoms": "O5–H33", "length_ang": 1.166, "bond_order": 0.44}, {"atoms": "O13–H33", "length_ang": 1.243, "bond_order": 0.38}], "other_imaginary_modes_counted_as_real_per_cm": ["12i"]}, "the products' complex"], "barrier_at_25_C_kJ_per_mol": {"ωB97M-V": 75.0, "PBE0-D3(BJ)": 63.9, "r²SCAN-D4": 59.6, "LC-ωPBE-D3(BJ)": 67.6, "ωB97M-V in C-PCM": 69.5}}, "net_reaction": {"about": "That bond's reaction with the neutral reagent, between separate molecules in the continuum with no explicit water, each at 1 mol/L but for water, which is pure. Against eight measured equilibria, ωB97M-V's net reactions are 28 kJ/mol (109%) too favourable for the four in which HF replaces a borate's OH, and 6 (47%) off on average for the rest.", "smiles": "O=P(O)(O)O + O[Si](O)(O)O[Si](O[SiH3])(O[SiH3])O[SiH3] >> O=P(O)(O)O[Si](O)(O)O + O[Si](O[SiH3])(O[SiH3])O[SiH3]", "free_energy_at_25_C_kJ_per_mol": {"ωB97M-V": 12.0, "PBE0-D3(BJ)": 11.4, "r²SCAN-D4": 12.0, "LC-ωPBE-D3(BJ)": 13.4, "CCSD(T)": 9.4, "ωB97M-V in C-PCM": 9.0}, "energy_without_thermal_terms_by_ωB97M-V_kJ_per_mol": 18.5}, "other_saddles_or_held_points": {"about": "These are the structures' own B3LYP-D4 energies, with no thermal terms, above the reactants' complex. None is on the paths above.", "list": [{"between": ["intermediate 1", "an adduct"], "is_a_saddle": true, "energy_kJ_per_mol": 60.4, "changing_bonds_ang": ["O–H 1.19", "O–H 1.23"]}, {"between": ["the reactants' complex", "an adduct"], "is_a_saddle": true, "energy_kJ_per_mol": 68.7, "changing_bonds_ang": ["Si–O 2.38", "O–H 1.51", "O–H 1.03"]}, {"between": ["the products' complex", "an adduct"], "is_a_saddle": true, "energy_kJ_per_mol": 87.7, "changing_bonds_ang": ["Si–O 1.91", "O–H 1.40", "O–H 1.16", "O–H 1.25", "O–H 1.07", "O–H 1.06", "O–H 1.45"]}]}, "starts_in_the_search": 9770, "series": ["Si(OH)₃ bound to another Si through O, in which what changes is the group that leaves", "Si(OH)₃–OSi(OSiH₃)₃ with each etchant"], "structures_ang": {"the separate cluster": ["O 2.499 -1.456 -1.945", "Si 1.397 -1.575 -0.750", "O 0.870 -3.108 -0.908", "O 1.993 -1.233 0.736", "O 0.191 -0.495 -0.931", "Si -0.558 0.722 -0.145", "O -1.749 1.291 -1.069", "Si -3.353 1.244 -1.456", "O 0.498 1.913 0.140", "Si 2.086 2.360 0.155", "O -1.168 0.174 1.251", "Si -1.183 -1.044 2.364", "H 2.962 -0.613 -2.066", "H 0.193 -3.432 -0.294", "H 2.724 -1.757 1.095", "H -3.588 0.164 -2.443", "H -4.153 0.990 -0.234", "H -3.715 2.553 -2.042", "H 2.843 1.537 -0.818", "H 2.160 3.789 -0.225", "H 2.641 2.169 1.515", "H -0.151 -0.790 3.395", "H -0.915 -2.336 1.688", "H -2.525 -1.067 2.987"], "the reactants' complex": ["O 2.063 -1.769 2.367", "Si 1.038 -0.840 1.507", "O 1.747 0.619 1.291", "O -0.383 -0.716 2.315", "O 0.786 -1.442 0.022", "Si 0.139 -1.479 -1.463", "O -1.427 -1.829 -1.447", "Si -2.930 -1.876 -0.777", "O 0.932 -2.622 -2.298", "Si 2.122 -3.761 -2.180", "O 0.344 -0.052 -2.229", "Si 1.603 0.884 -2.786", "O 0.241 2.328 -0.076", "P -1.284 2.107 0.272", "O -2.059 2.836 -0.868", "O -1.625 0.669 0.450", "O -1.626 2.992 1.526", "O 2.042 2.197 3.376", "O -0.683 1.796 3.695", "O -2.017 1.393 -3.007", "H 1.774 -2.639 2.680", "H 1.947 1.181 2.101", "H -1.057 -0.278 1.728", "H -3.587 -3.099 -1.299", "H -3.714 -0.695 -1.198", "H -2.848 -1.964 0.697", "H 2.205 -4.454 -3.484", "H 1.787 -4.731 -1.109", "H 3.414 -3.105 -1.870", "H 2.607 1.067 -1.716", "H 2.230 0.201 -3.943", "H 1.034 2.179 -3.208", "H 0.868 1.711 0.404", "H -2.084 2.300 -1.740", "H -2.818 0.850 -3.077", "H 1.103 2.159 3.670", "H 2.559 1.839 4.114", "H -1.194 1.845 4.518", "H -0.645 0.847 3.451", "H -1.296 0.762 -2.802", "H -1.310 2.588 2.394"], "saddle 1": ["O 2.723 0.421 2.037", "Si 1.518 -0.409 1.276", "O 2.409 -1.807 0.929", "O 0.301 -1.231 2.067", "O 1.184 0.114 -0.269", "Si 0.486 -0.530 -1.590", "O -0.151 0.661 -2.470", "Si -1.489 1.528 -2.887", "O 1.603 -1.275 -2.497", "Si 3.040 -2.078 -2.555", "O -0.662 -1.583 -1.155", "Si -1.106 -3.155 -0.949", "O -0.090 3.316 0.428", "P -0.662 2.156 1.284", "O -1.497 2.903 2.374", "O -1.649 1.365 0.349", "O 0.368 1.252 1.895", "O -2.332 -0.691 1.823", "O -2.976 1.239 3.685", "O 2.077 2.727 -0.793", "H 2.465 1.301 2.348", "H 3.323 -1.663 0.650", "H 0.477 -2.185 2.113", "H -2.717 0.835 -2.438", "H -1.501 1.636 -4.366", "H -1.411 2.883 -2.303", "H 2.861 -3.463 -2.060", "H 3.481 -2.104 -3.968", "H 4.049 -1.377 -1.726", "H -2.553 -3.176 -0.637", "H -0.843 -3.918 -2.192", "H -0.342 -3.750 0.172", "H -2.872 0.447 3.104", "H -2.110 2.295 2.926", "H -2.008 0.527 0.779", "H -2.862 -1.456 1.557", "H -1.402 -1.009 1.963", "H 0.776 3.120 -0.093", "H -3.920 1.461 3.656", "H 1.975 1.754 -0.721", "H 2.037 2.919 -1.744"], "intermediate 1": ["O 2.742 0.452 2.022", "Si 1.472 -0.317 1.280", "O 2.359 -1.733 0.905", "O 0.282 -1.201 2.067", "O 1.168 0.177 -0.294", "Si 0.501 -0.511 -1.605", "O -0.147 0.649 -2.521", "Si -1.477 1.543 -2.906", "O 1.634 -1.258 -2.491", "Si 3.008 -2.165 -2.506", "O -0.638 -1.573 -1.161", "Si -1.068 -3.150 -0.969", "O -0.095 3.317 0.463", "P -0.654 2.141 1.298", "O -1.450 2.845 2.437", "O -1.653 1.363 0.373", "O 0.402 1.225 1.866", "O -2.347 -0.706 1.802", "O -2.944 1.189 3.709", "O 2.036 2.781 -0.814", "H 2.536 1.336 2.356", "H 3.264 -1.577 0.605", "H 0.484 -2.149 2.074", "H -2.709 0.861 -2.450", "H -1.506 1.676 -4.382", "H -1.372 2.886 -2.298", "H 2.724 -3.517 -1.971", "H 3.459 -2.267 -3.913", "H 4.059 -1.514 -1.689", "H -2.536 -3.199 -0.786", "H -0.679 -3.926 -2.171", "H -0.395 -3.713 0.225", "H -2.867 0.407 3.111", "H -2.072 2.227 2.978", "H -2.020 0.521 0.797", "H -2.873 -1.467 1.512", "H -1.416 -1.024 1.944", "H 0.765 3.142 -0.084", "H -3.883 1.435 3.698", "H 1.944 1.806 -0.753", "H 1.967 2.989 -1.759"], "saddle 2": ["O -0.499 -1.852 -1.448", "Si -0.884 -0.442 -0.630", "O -1.314 0.913 -1.508", "O -0.705 -0.336 1.008", "O 0.879 0.100 -0.747", "Si 1.834 0.587 0.511", "O 1.198 1.861 1.280", "Si -0.077 2.383 2.192", "O 2.164 -0.639 1.510", "Si 1.504 -1.923 2.314", "O 3.233 1.060 -0.157", "Si 3.990 2.321 -0.905", "O -2.601 -0.953 -0.545", "P -3.354 -2.304 -0.464", "O -2.725 -3.261 -1.562", "O -2.928 -2.996 0.899", "O -4.819 -2.188 -0.636", "O 0.107 2.349 -3.338", "O -2.661 -1.140 2.785", "O 1.797 0.422 -2.954", "H 0.440 -2.032 -1.596", "H -2.263 0.965 -1.697", "H -1.452 -0.565 1.599", "H 0.327 3.699 2.742", "H -1.285 2.560 1.357", "H -0.347 1.453 3.310", "H 0.832 -2.846 1.374", "H 0.567 -1.471 3.365", "H 2.641 -2.628 2.954", "H 4.742 3.105 0.103", "H 4.926 1.766 -1.908", "H 2.990 3.192 -1.568", "H 1.345 0.210 -1.845", "H -1.772 -3.007 -1.696", "H -2.894 -2.371 1.679", "H 0.438 3.179 -2.962", "H -0.457 1.944 -2.631", "H -2.305 -1.386 3.654", "H -3.443 -0.595 2.966", "H 1.225 1.198 -3.267", "H 1.608 -0.330 -3.539"], "intermediate 2": ["O -1.089 2.395 -1.000", "Si 0.031 1.501 -0.173", "O 1.453 1.115 -0.922", "O -0.404 0.694 1.195", "O -0.821 -0.049 -1.051", "Si -1.184 -1.500 -0.312", "O -2.452 -1.330 0.665", "Si -3.150 -0.386 1.832", "O 0.117 -2.095 0.433", "Si 1.200 -1.916 1.669", "O -1.594 -2.499 -1.515", "Si -1.144 -3.764 -2.475", "O 2.587 2.303 2.240", "P 2.158 3.310 1.094", "O 3.136 2.950 -0.100", "O 2.281 4.733 1.479", "O 0.728 2.901 0.646", "O 1.795 -0.892 -2.683", "O -0.759 -0.092 -3.647", "O 0.479 1.544 3.664", "H -0.989 3.351 -0.885", "H 1.544 0.326 -1.518", "H -0.144 1.062 2.067", "H -3.359 0.992 1.337", "H -2.340 -0.386 3.069", "H -4.466 -1.006 2.116", "H 0.502 -1.589 2.932", "H 1.886 -3.222 1.810", "H 2.194 -0.874 1.340", "H -1.691 -5.021 -1.913", "H 0.335 -3.841 -2.538", "H -1.699 -3.529 -3.826", "H 1.851 2.042 2.865", "H 2.754 2.170 -0.595", "H -0.862 -0.026 -2.062", "H 0.964 -0.806 -3.192", "H 1.778 -1.791 -2.321", "H -0.760 0.776 -4.082", "H -1.457 -0.605 -4.086", "H 0.581 0.810 4.291", "H 0.012 2.243 4.151"], "saddle 3": ["O -1.080 2.502 -0.974", "Si 0.027 1.717 -0.058", "O 1.362 1.144 -0.804", "O -0.569 0.843 1.182", "O -1.052 -0.116 -1.159", "Si -1.159 -1.571 -0.412", "O -2.375 -1.554 0.655", "Si -3.203 -0.679 1.782", "O 0.233 -1.972 0.311", "Si 1.224 -1.849 1.619", "O -1.484 -2.692 -1.537", "Si -0.915 -3.831 -2.582", "O 2.093 3.306 2.862", "P 2.179 3.411 1.295", "O 3.137 2.238 0.822", "O 2.651 4.752 0.899", "O 0.766 3.034 0.737", "O 1.617 -0.844 -2.559", "O -0.754 -0.118 -3.827", "O 0.384 1.453 3.672", "H -0.996 3.468 -0.984", "H 1.398 0.363 -1.425", "H -0.271 1.081 2.091", "H -4.427 -1.456 2.094", "H -3.593 0.643 1.244", "H -2.406 -0.522 3.019", "H 0.428 -1.681 2.858", "H 2.002 -3.107 1.701", "H 2.153 -0.710 1.460", "H -1.873 -4.960 -2.602", "H 0.417 -4.309 -2.141", "H -0.811 -3.242 -3.937", "H 1.506 2.572 3.215", "H 2.710 1.671 0.121", "H -1.023 -0.091 -2.150", "H 0.898 -0.658 -3.200", "H 2.441 -0.727 -3.054", "H -0.815 0.735 -4.284", "H -1.286 -0.737 -4.354", "H 0.739 0.668 4.120", "H -0.271 1.826 4.284"], "the products' complex": ["O 2.078 0.801 3.462", "Si 1.149 0.137 2.305", "O -0.129 -0.571 3.032", "O 2.097 -0.825 1.421", "O 1.758 -0.322 -1.206", "Si 0.331 -0.911 -1.725", "O -0.721 0.287 -1.932", "Si -2.075 0.978 -2.566", "O 0.513 -1.770 -3.084", "Si 1.411 -2.269 -4.372", "O -0.240 -1.927 -0.571", "Si 0.113 -3.459 -0.012", "O 0.078 3.371 -0.059", "P -0.433 2.472 1.000", "O -0.593 3.244 2.356", "O -1.819 1.838 0.644", "O 0.547 1.271 1.256", "O -2.083 -0.701 1.136", "O 2.084 2.251 -1.570", "O -1.512 1.711 4.264", "H 1.660 1.217 4.231", "H -0.907 -0.773 2.455", "H 2.078 -0.688 0.438", "H -3.264 0.545 -1.798", "H -2.218 0.546 -3.978", "H -1.927 2.447 -2.506", "H 1.484 -3.748 -4.348", "H 0.750 -1.817 -5.617", "H 2.775 -1.694 -4.286", "H -0.711 -4.441 -0.754", "H 1.551 -3.739 -0.228", "H -0.222 -3.490 1.426", "H 1.936 0.664 -1.334", "H -0.974 2.702 3.126", "H -1.964 0.855 0.840", "H -1.635 -1.198 0.418", "H -2.979 -1.064 1.212", "H 1.388 2.703 -1.033", "H 2.927 2.601 -1.244", "H -1.140 0.829 4.059", "H -1.166 1.936 5.142"], "saddle 4": ["O -0.502 2.355 -1.229", "Si -0.426 0.891 -0.335", "O -1.061 1.564 1.057", "O -1.359 -0.023 -1.363", "O -0.275 -0.769 0.659", "Si -1.154 -2.148 0.487", "O -0.776 -2.919 -0.888", "Si -0.218 -2.709 -2.428", "O -0.756 -3.114 1.725", "Si 0.092 -4.462 2.161", "O -2.732 -1.824 0.585", "Si -4.021 -1.120 -0.172", "O 2.052 -0.771 1.202", "P 2.534 0.271 0.190", "O 3.343 -0.442 -0.981", "O 1.249 0.866 -0.495", "O 3.419 1.351 0.718", "O 0.363 3.585 2.239", "O 1.500 4.081 -1.502", "O 2.492 3.731 0.813", "H -1.364 2.793 -1.242", "H -1.212 0.934 1.777", "H -1.690 0.442 -2.143", "H 0.914 -1.755 -2.444", "H -1.299 -2.247 -3.325", "H 0.258 -4.037 -2.885", "H 0.315 -4.398 3.623", "H 1.392 -4.494 1.450", "H -0.691 -5.674 1.823", "H -5.237 -1.700 0.444", "H -4.013 0.343 0.049", "H -4.010 -1.425 -1.620", "H 0.825 -0.873 1.030", "H 2.884 -1.197 -1.389", "H 2.146 3.907 -0.147", "H -0.149 4.409 2.217", "H -0.211 2.903 1.809", "H 2.084 3.775 -2.213", "H 0.750 3.421 -1.463", "H 2.889 2.785 0.801", "H 1.653 3.695 1.406"]}, "run_times": ["search by a learned potential (OrbMol-v2) plus a model of solvation (41 atoms): 819 s on 32 vCPUs (Intel Xeon).", "convergence of saddles, with the descents to their ends, by B3LYP-D4 in C-PCM water, in PySCF, 7 runs (41 atoms): 1,091 to 3,105 s each on 32 vCPUs (AMD EPYC, Intel Xeon).", "relaxation of the lowest candidates by B3LYP-D4 in C-PCM water, in PySCF, 5 runs (41 atoms): 101 to 1,757 s each on 32 vCPUs (AMD EPYC, Intel Xeon).", "vibrations by B3LYP-D4 in C-PCM water, in PySCF, 28 runs (24 to 41 atoms): 475 to 1,577 s each on 32 vCPUs (AMD EPYC, Intel Xeon).", "def2-TZVPD single points in PySCF, in four functionals in SMD water, and in ωB97M-V also in C-PCM and a vacuum, 11 runs (41 atoms): 1,130 to 1,973 s each on 16 vCPUs (AMD EPYC, Intel Xeon).", "search by a learned potential (OrbMol-v2) plus a model of solvation, 4 runs (14 to 24 atoms): 189 to 505 s each on 16 vCPUs (AMD EPYC, Intel Xeon).", "relaxation of the lowest candidates by B3LYP-D4 in C-PCM water, in PySCF (24 atoms): 540 s on 16 vCPUs (AMD EPYC).", "relaxation of the lowest candidates by B3LYP-D4 in C-PCM water, in PySCF, 2 runs (8 to 17 atoms): 66 to 276 s each on 4 vCPUs (AMD EPYC).", "vibrations by B3LYP-D4 in C-PCM water, in PySCF, 3 runs (14 to 18 atoms): 196 to 315 s each on 16 vCPUs (AMD EPYC).", "search by a learned potential (OrbMol-v2) plus a model of solvation (8 atoms): 161 s on 4 vCPUs (AMD EPYC).", "vibrations by B3LYP-D4 in C-PCM water, in PySCF (8 atoms): 79 s on 4 vCPUs (AMD EPYC).", "relaxation of the lowest candidates by B3LYP-D4 in C-PCM water, in PySCF, 2 runs (14 to 18 atoms): 173 to 395 s each on 8 vCPUs (AMD EPYC, Intel Xeon).", "def2-TZVPD single points in PySCF, in four functionals in SMD water, and in ωB97M-V also in C-PCM and a vacuum, 5 runs (8 to 24 atoms): 177 to 1,009 s each on 4 vCPUs (AMD EPYC)."]}